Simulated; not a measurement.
{"formula": "HfMo2O8", "space_group": "P-3m1", "property": "surface energy and band edges", "of": {"face": "(0 0 0 1)", "termination": "O, with Mo at 1.70 Å beneath it as cut"}, "method": {"name": "r²SCAN+rVV10 on a slab, with HSE06 for the band edges that are marked so", "program": "dft", "known_error": "In our tests on ten faces, ionisation energies were on average 0.4 eV off in HSE06 and 0.8 in r²SCAN, and up to 1.1 and 1.7 too low (MgO), and seven faces' affinities 0.3 and 0.4 eV off on average, and up to 0.9 and 1.2; the surface energy is untested."}, "notes": ["Layers, chains or molecules can stay where the learned potential left them, with forces under the limit, so the outer atoms' moves are unsure.", "The cut isn't flat, but goes round some atoms.", "The cut breaks no bond between nearest neighbours.", "The slab is bare and stoichiometric. A learned potential (PET-OMat) chose its cut and starting positions, from which r²SCAN+rVV10 relaxed it, with its middle held. A reconstruction may have been missed.", "The values leave out spin–orbit coupling.", "The remaining notes are on the crystal's structure and ground state.", "In a wide-gap oxide of Ti, V, Nb, Ta, Mo or W, the gap in r²SCAN+rVV10 is typically 0 to 15% below the measured edge of absorption, by our tests."], "values": {"surface_energy_J_per_m2": 0.25, "cleavage_energy_meV_per_A2": 31.5, "ionisation_energy_eV": 9.18, "electron_affinity_eV": 5.42, "ionisation_energy_hse06_eV": 9.96, "electron_affinity_hse06_eV": 5.17, "gap_at_face_eV": 3.76, "tensile_surface_stress_averaged_over_directions_N_per_m": 0.1, "outer_atoms_move_out_from_slab_middle_A": {"O": 0.02}}, "structure": {"cell": {"a": 5.878, "c": 5.637}, "sites": [["Hf", "1a", 0, 0, 0], ["Mo", "2d", "1/3", "2/3", 0.3065], ["O", "2d", "1/3", "2/3", 0.6082], ["O", "6i", 0.1669, 0.8331, 0.2066]], "relaxed_in": "r²SCAN+rVV10", "starting_structure": "a calculated one from the Open Quantum Materials Database", "slab": {"atoms": 33, "thickness_A": 16.9, "surface_cell": {"a": 5.88, "b": 5.88, "gamma": 120.0}}}, "ground_state": {"method": "r²SCAN+rVV10", "program": "dft", "energy_above_hull_meV_per_atom": 27, "magnetic_order": "none"}, "notes_on_the_results": {"notes": ["The remaining notes are on the crystal's structure and ground state.", "The crystal lies 27 meV per atom above another structure of this formula, one from the Materials Project in space group C2/c."]}, "run_times": {"this_property": ["The learned potential PET-OMat, first guess at the structure, which DFT may not use (11 atoms): 10 s on 4 vCPUs (Intel Xeon).", "The learned potential PET-OMat, screening and relaxations of candidate slabs (at most 128 atoms, 12 faces): 4.7 min on 16 vCPUs (Intel Xeon).", "r²SCAN+rVV10 relaxation in a fixed cell, 2 runs (9 k-points, cell with vacuum): 8 s (33 atoms, 5 steps) and 13 s (22 atoms, 10 steps) on 16 vCPUs (AMD EPYC).", "r²SCAN+rVV10 single point, 4 runs: from 6 s (11 atoms, 80 k-points) to 22 s (33 atoms, 16 k-points, cell with vacuum) on 4 vCPUs (AMD EPYC), summing to 54 s.", "r²SCAN+rVV10 single point with band energies (33 atoms, 16 k-points, bands at 12 k-points, cell with vacuum): 15 s on 16 vCPUs (AMD EPYC).", "r²SCAN+rVV10 single point with band energies (11 atoms, 48 k-points, bands at 1 k-point): 6 s on 4 vCPUs (AMD EPYC).", "HSE06 single point with band energies (11 atoms, 48 k-points, bands at 1 k-point): 12 s on 16 vCPUs (AMD EPYC).", "HSE06 single point (22 atoms, 9 k-points, cell with vacuum): 18 s on 16 vCPUs (AMD EPYC).", "Together these used 98 vCPU-minutes."]}}